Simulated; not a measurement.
{"formula": "TiPt", "space_group": "Pmma", "property": "a structure, formation energy and energy above competing phases from up to four learned potentials", "method": {"name": "a look by learned potentials, starting from the crystal as relaxed in r²SCAN", "program": "UPET 0.3.1; MACE 0.3.16; ASE 3.30", "run_in": "the learned potential PET-OMATPES", "as_run": ["Learned potentials relaxed the crystal again, with its symmetry kept, so the structure and all values here come from their relaxations and not from DFT's. They give no moments and no gap. This is PET-OMATPES's structure."], "in_general": "Up to four learned potentials, and not DFT, relax the crystal, its elements and its likeliest competing phases: PET-MAD 1.6 and PET-OMATPES, which learned r²SCAN, and PET-OMat and MACE-MPA-0, which learned PBE. The first that suits it gives the values. None has dispersion or tells magnetic orders apart. For nine in ten dense, nonmagnetic crystals, volume was within 1% of r²SCAN's, and energy above competing phases within 25 meV per atom. ASE relaxes each structure, and our own scripts compare their energies. A gas is taken as a solid, with a fixed correction to r²SCAN's gas in the potentials that learned that functional."}, "notes": ["potential | learned from | space group | volume (Å³ per atom) | formation energy (eV per atom) | height above the lowest mixture (meV per atom) | height above the formula's lowest other listed structure (meV per atom)", "Fixed settings of the potentials' relaxations of a crystal and its competing phases, unless a run says otherwise: BFGS moves the atoms and the cell together, in steps of up to 0.15 Å, until the forces are under 0.003 eV/Å or ten energies in a row lie within 0.04 meV per atom. It stops after 300 steps, or fewer in a cell of over 20 atoms, and has then settled only if its energy moved by under 2 meV per atom in the last fifth of those steps."], "values": {"volume_in_a_learned_potential_at_its_own_relaxed_structure_in_Å³_per_atom": 15.44, "formation_energy_in_a_learned_potential_at_its_own_relaxed_structures_in_eV_per_atom": -1.017, "energy_above_competing_phases_in_a_learned_potential_at_its_own_relaxed_structures_in_meV_per_atom": -58}, "structure": {"cell": {"a": 4.594, "b": 2.774, "c": 4.854}, "sites": [["Ti", "2e", 0.25, 0, 0.1992], ["Pt", "2f", 0.25, 0.5, 0.687]], "relaxed_in": "r²SCAN", "starting_structure": "a calculated one from the Materials Project"}, "notes_on_the_results": {"notes": ["Learned potentials relaxed the crystal again, with its symmetry kept, so the structure and all values here come from their relaxations and not from DFT's. They give no moments and no gap. This is PET-OMATPES's structure.", "Relaxed TiPt: space group Pmma, 4 atoms in the primitive cell, 15.44 Å³ per atom, 13.06 g/cm³", "{\"group\": \"Pmma\", \"cell\": {\"a\": 4.59, \"b\": 2.767, \"c\": 4.863}, \"sites\": [[\"Ti\", \"2e\", 0.25, 0, 0.1999], [\"Pt\", \"2f\", 0.25, 0.5, 0.6891]]}", "Neighbours: Ti has 8 Pt (4 at 2.73, 2 at 2.75 and 2 at 2.84 Å) and 4 Ti (2 at 2.77 and 2 at 3.01 Å) [anticuboctahedron]. Pt has 8 Ti (4 at 2.73, 2 at 2.75 and 2 at 2.84 Å) and 4 Pt (2 at 2.77 and 2 at 2.94 Å) [anticuboctahedron].", "PET-OMATPES | r²SCAN | Pmma | 15.44 | −1.017 | −58 | −14", "PET-OMat | PBE | Pmma | 15.67 | −0.938 | −59 | 0", "MACE-MPA-0 | PBE | Pmma | 15.64 | −0.935 | −66 | 0", "Each potential's energies are on its own scale. It relaxed the elements too, and the listed phases that were likeliest to compete: 8 compounds of other formulas and 2 other structures of this formula. In PET-OMATPES the energy above these competing phases is −58 meV per atom, which is the height above the mixture.", "PET-MAD is left out, since it learned from calculations without spin. Given the above, the following numbers count as no result, and can be far off. PET-MAD gave a volume of 15.44 Å³ per atom, a formation energy of −1.003 eV per atom, a height of −59 meV per atom above the lowest mixture and a height of 26 meV per atom above the formula's lowest other listed structure.", "In PET-OMATPES, the lowest mixture is 56% Ti₂Pt₃ (structure by analogy, space group Cmcm) and 44% Ti₅Pt₃ (structure by analogy, space group P6_3/mcm), by atoms. In PET-OMat, it is 56% Ti₂Pt₃ (structure by analogy, space group Cmcm) and 44% Ti₅Pt₃ (structure by analogy, space group P-4m2), by atoms. In MACE-MPA-0, it is 50% Ti₃Pt₅ (from the Materials Project, space group Ibam) and 50% Ti₅Pt₃ (structure by analogy, space group P6_3/mcm), by atoms. In PET-MAD, it is 50% Ti₃Pt₅ (from the Materials Project, space group Ibam) and 50% Ti₅Pt₃ (structure by analogy, space group P-4m2), by atoms. In PET-OMATPES and PET-MAD, the formula's lowest other listed structure is TiPt (structure by analogy, space group Cmcm). In PET-OMat, it is TiPt (structure by analogy, space group P2_1/m). In MACE-MPA-0, it is TiPt (structure by analogy, space group Pmma, relaxed from P2_1/m).", "Relaxing the crystal took 7 steps in PET-OMATPES (from PET-MAD's result), 10 steps in PET-OMat and 11 steps in MACE-MPA-0."]}, "run_times": {"this_calculation": ["The learned potentials MACE-MPA-0, PET-MAD, PET-OMat and PET-OMATPES, relaxation in each, 15 runs: from 23 s to 49 s (both of those: 4 atoms) on 4 vCPUs (AMD EPYC), summing to 8.8 min."]}}